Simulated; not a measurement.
{"formula": "MoNiPd", "space_group": "Imm2", "property": "Bader charges", "method": {"name": "r²SCAN, with Bader's analysis of the density", "program": "our DFT code", "known_error": "In our tests on over 100 crystals, our DFT code's and VASP's mean charges of an element differed by 0.01 e in the median, and by about 0.3 e at most, in perchlorates, where our DFT code's match a calculation with all the electrons."}, "notes": ["A Bader charge is not an oxidation state: in a salt it's usually smaller, and in an alloy it also counts how the atoms share the space.", "Our own script averages the atoms' charges, and gives any maximum of the density on a bond between two like atoms of a non-metal or metalloid to those atoms.", "Electrons between the atoms, as in an electride, count as an atom's unless the density has a maximum there."], "structure": {"cell": {"a": 2.684, "b": 3.753, "c": 8.031}, "sites": [["Mo", "2a", 0, 0, 0], ["Ni", "2a", 0, 0, 0.3442], ["Pd", "2a", 0, 0, 0.6764]], "relaxed_in": "r²SCAN", "starting_structure": "a calculated one from the Open Quantum Materials Database"}, "values": {"mean_charges_e": {"Mo": 0.75, "Ni": -0.2, "Pd": -0.55}, "mean_basin_volumes_Å3": {"Mo": 13.5, "Ni": 11.7, "Pd": 15.2}}, "ground_state": {"method": "r²SCAN", "program": "our DFT code", "energy_above_hull_meV_per_atom": 48, "magnetic_order": "none"}, "run_times": {"this_property": ["Our DFT code, r²SCAN single point with Bader charges (3 atoms, 5,184 k-points): 47 s on 4 vCPUs (AMD EPYC)."]}}